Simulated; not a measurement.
{"formula": "C9H14Br4", "space_group": "P-1", "property": "band gap", "method": {"name": "HSE06, without phonons or spin–orbit coupling, but for the values that name the coupling", "program": "dft", "known_error": "In our tests on crystals of molecules or rare-gas atoms, HSE06's gap was 2 to 4.6 eV narrower than our G₀W₀'s and 3.8 narrower than one measured band gap, though 0.3 above one edge of absorption."}, "notes": ["HSE06's band edges were sought on its k-mesh, at points where the ground state's bands lie at or near their edges, and where its own levels pointed to a narrower gap. So a place that symmetry doesn't fix is usually taken from those bands, and is only rough.", "Coordinates of k are in the reciprocal axes of the conventional cell."], "values": {"band_gap_eV": 4.8, "gap_type": "indirect", "valence_top_at": "zone-boundary point k = (0, 0.5, 0)", "conduction_bottom_at": "zone-boundary point k = (0, 0, 0.5)", "least_direct_gap_eV": 4.85, "least_direct_gap_at": "near k = (−0.06, 0.31, 0.21)", "band_gap_with_spin_orbit_eV": 4.73}, "structure": {"cell": {"a": 7.259, "b": 9.118, "c": 9.326, "alpha": 100.82, "beta": 91.84, "gamma": 99.24}, "sites": [["C", "2i", 0.0166, 0.2676, 0.253], ["C", "2i", 0.0511, 0.8337, 0.6413], ["C", "2i", 0.082, 0.7807, 0.9], ["C", "2i", 0.2476, 0.8315, 0.5927], ["C", "2i", 0.2876, 0.7597, 0.9147], ["C", "2i", 0.307, 0.6756, 0.5557], ["C", "2i", 0.3286, 0.612, 0.8197], ["C", "2i", 0.3488, 0.7695, 0.0751], ["C", "2i", 0.4198, 0.6318, 0.6775], ["H", "2i", 0.006, 0.3848, 0.3009], ["H", "2i", 0.002, 0.7139, 0.9704], ["H", "2i", 0.0318, 0.9502, 0.6811], ["H", "2i", 0.0719, 0.8991, 0.9422], ["H", "2i", 0.1651, 0.2655, 0.2395], ["H", "2i", 0.185, 0.5875, 0.5169], ["H", "2i", 0.2007, 0.5275, 0.7984], ["H", "2i", 0.2634, 0.8888, 0.5], ["H", "2i", 0.3422, 0.9053, 0.6803], ["H", "2i", 0.3776, 0.8564, 0.8848], ["H", "2i", 0.3955, 0.6753, 0.4631], ["H", "2i", 0.4249, 0.5634, 0.882], ["H", "2i", 0.466, 0.5249, 0.6326], ["H", "2i", 0.4525, 0.2836, 0.2948], ["Br", "2i", 0.1311, 0.2279, 0.5356], ["Br", "2i", 0.2296, 0.5928, 0.1496], ["Br", "2i", 0.2881, 0.9504, 0.2025], ["Br", "2i", 0.3774, 0.2175, 0.901]], "relaxed_in": "r²SCAN+rVV10", "starting_structure": "a measured one from the Crystallography Open Database"}, "ground_state": {"method": "r²SCAN+rVV10", "program": "dft", "energy_above_hull_meV_per_atom": 92, "band_gap_eV": 3.74, "magnetic_order": "none"}, "notes_on_the_results": {"notes": ["The gap with spin–orbit coupling is HSE06's, less the 0.07 eV that the coupling takes from the gap in r²SCAN on this structure."]}, "run_times": {"this_property": ["HSE06 single point with band energies (54 atoms, 12 k-points, bands at 7 k-points): 33 s on 16 vCPUs (AMD EPYC).", "r²SCAN single point, 2 runs (54 atoms): 6 s (18 k-points) and 14 s (72 k-points) on 16 vCPUs (AMD EPYC).", "r²SCAN single point with band energies, 3 runs (54 atoms, 18 k-points): from 9 s (bands at 30 k-points) to 44 s (bands at 78 k-points) on 16 vCPUs, summing to 62 s.", "r²SCAN+SOC single point with band energies (54 atoms, 18 k-points, with a search for the band edges over many further k-points): 22 s on 16 vCPUs (AMD EPYC).", "Together these used 37 vCPU-minutes.", "Of these, the runs added for a study of the band edges with spin–orbit coupling (methods run: r²SCAN, r²SCAN+SOC) used 28 vCPU-minutes.", "A calculation may also rest on runs that weren't added for it."]}}